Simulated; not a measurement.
{"formula": "YPtAl2", "space_group": "Pnma", "property": "electric field gradients and quadrupole couplings", "method": {"name": "r²SCAN", "program": "dft", "known_error": "These runs use's own PAW data, which differ from the ground state's."}, "notes": ["The gradients are for atoms at rest. Vzz is the tensor's principal value of largest size. A coupling is the size of eQVzz/h, for the isotope's tabulated quadrupole moment Q (Stone, IAEA, INDC(NDS)-0833, 2021). A site's number counts its element's sites in the structure's order.", "Spin–orbit coupling is left out, which can move the gradients at and beside Pt. In our tests it moved some heavy elements' by next to nothing, and Bi's in Bi₂Se₃ by over half."], "caution": "Some of these results are doubtful; see the notes after them.", "structure": {"cell": {"a": 15.726, "b": 6.915, "c": 5.586}, "sites": [["Y", "4c", 0.1056, 0.25, 0.246], ["Y", "4c", 0.3572, 0.25, 0.9762], ["Pt", "4c", 0.1784, 0.25, 0.7257], ["Pt", "4c", 0.4284, 0.25, 0.4932], ["Al", "8d", 0.0373, 0.055, 0.7578], ["Al", "8d", 0.2118, 0.5561, 0.9651]], "relaxed_in": "r²SCAN", "starting_structure": "a calculated one from the Alexandria database"}, "values": {"sites": {"Y1": {"Vzz_1e21_V_per_m2": -8.11, "asymmetry": 0.89}, "Y2": {"Vzz_1e21_V_per_m2": 8.07, "asymmetry": 0.97}, "Pt1": {"Vzz_1e21_V_per_m2": 12.7, "asymmetry": 0.44, "Vzz_axis": "along b"}, "Pt2": {"Vzz_1e21_V_per_m2": 10.4, "asymmetry": 0.26, "Vzz_axis": "along b"}, "Al1": {"Vzz_1e21_V_per_m2": 2.21, "asymmetry": 0.41, "isotope": "27Al", "quadrupole_coupling_size_MHz": 7.84, "highest_NQR_line_MHz": 2.28}, "Al2": {"Vzz_1e21_V_per_m2": 2.35, "asymmetry": 0.37, "isotope": "27Al", "quadrupole_coupling_size_MHz": 8.32, "highest_NQR_line_MHz": 2.43}}}, "ground_state": {"method": "r²SCAN", "program": "dft", "energy_above_hull_meV_per_atom": 34, "magnetic_order": "none"}, "notes_on_the_results": {"notes": ["By Löwdin's projections in the DFT code, Pt1's d orbitals hold 8.99 electrons, and dxy + dx²−y² − (dxz + dyz)/2 − dz² is +0.05, with z along the axis of Vzz; Pt2's d orbitals hold 8.96 electrons, and dxy + dx²−y² − (dxz + dyz)/2 − dz² is +0.03, with z along the axis of Vzz. These counts move charge from anions to cations, so they compare only between sites with like neighbours, and to about 0.03 electron. A positive imbalance makes Vzz more positive, but uneven p orbitals, which aren't counted, often outweigh it.", "The gradient at Pt1 and Pt2 is what is left of large parts that cancel.", "At Y1, Y2, Al1 and Al2, a coarser mesh of k-points may change the gradient by up to a quarter, or by 0.04 × 10²¹ V/m² where it is small.", "We haven't compared a gradient at Pt1 and Pt2 with measurement, so the known error doesn't cover it.", "Where the asymmetry is near 1, Vzz's sign and axis say little.", "The remaining notes are on the crystal's structure and ground state.", "The crystal lies 34 meV per atom above another structure of this formula, one built by analogy in space group Cmcm."]}, "run_times": {"this_property": ["r²SCAN single point with electric field gradients (32 atoms, 180 k-points): 89 s on 4 vCPUs (Intel Xeon).", "r²SCAN single point with electric field gradients on a coarser k-mesh as a check (32 atoms, 100 k-points): 97 s on 4 vCPUs (Intel Xeon).", "r²SCAN single point (32 atoms, 180 k-points): 61 s on 16 vCPUs (Intel Xeon).", "Together these used 29 vCPU-minutes."]}}